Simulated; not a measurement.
{"formula": "Rb3Hg2Br5Cl2", "space_group": "I4/mmm", "property": "orbital make-up of the electronic states", "method": {"name": "r²SCAN+rVV10, with Löwdin's projections of the states", "program": "our DFT code", "known_error": "In our tests on 61 crystals, our DFT code and VASP agreed within 0.05 eV on a centre and 1 point on a share nine times in ten, but another choice of orbitals often changes a share by 10 to 60% of itself, and typically moves a centre by 0.1 eV, or by 0.3 for an early metal's d and 0.7 for a metal's p."}, "notes": ["Our DFT code projects the states on free atoms' orbitals, made orthogonal by Löwdin's method, and our own script averages over energy, so counts and shares are approximate.", "A shell's centre is the mean energy of the middle 80% of its filled states, over all its element's atoms, and its marks are the means around their 10% and 90% points. Its count includes its share of the bonds, so a formally empty shell has one too.", "Energies are from the valence-band top, and states are counted down to −17 eV. A shell may have gaps between its marks, so its centre is a mean and needn't be a level. Weight in a distant band can pull a mark far out, and the centre too.", "The shares of the highest filled and the lowest empty state are means over any states that are degenerate with them. Those within 0.3 eV can differ, since a flatter band nearby can outweigh that state.", "These states are calculated without spin–orbit coupling, which would split Br 4p, Hg 5d and Rb 4p."], "caution": "Some of these results are doubtful; see the notes after them.", "structure": {"cell": {"a": 5.535, "c": 26.81}, "sites": [["Rb", "2a", 0, 0, 0], ["Rb", "4e", 0, 0, 0.1799], ["Hg", "4e", 0, 0, 0.395], ["Br", "2b", 0, 0, 0.5], ["Br", "8g", 0, 0.5, 0.0968], ["Cl", "4e", 0, 0, 0.2989]], "relaxed_in": "r²SCAN+rVV10", "starting_structure": "a calculated one from the Alexandria database"}, "values": {"filled_shells": {"Rb 4p": {"electrons_per_atom": 6.0, "centre_eV": -9.97, "lower_mark_eV": -10.0, "upper_mark_eV": -9.9}, "Hg 5d": {"electrons_per_atom": 10.0, "centre_eV": -6.07, "lower_mark_eV": -6.6, "upper_mark_eV": -4.7}, "Br 4p": {"electrons_per_atom": 5.6, "centre_eV": -1.8, "lower_mark_eV": -4.2, "upper_mark_eV": -0.7}, "Cl 3p": {"electrons_per_atom": 5.7, "centre_eV": -1.9, "lower_mark_eV": -3.6, "upper_mark_eV": -1.3}}, "shares_within_0.3_eV_of_the_valence_band_top_percent": {"Br 4p": 74, "Hg 5d": 14, "Cl 3p": 11, "the rest": 1}, "shares_within_0.3_eV_of_the_conduction_band_bottom_percent": {"Cl 3p": 24, "Br 4p": 6, "Hg 5d": 1, "the rest": 70}, "shares_of_the_highest_filled_state_percent": {"Br 4p": 84, "Hg 5d": 16}, "shares_of_the_lowest_empty_state_percent": {"Cl 3p": 27, "Hg 5d": 1, "the rest": 72}}, "ground_state": {"method": "r²SCAN+rVV10", "program": "our DFT code", "energy_above_hull_meV_per_atom": 55, "magnetic_order": "none"}, "notes_on_the_results": {"notes": ["The highest energy at which Rb 4p holds most of the states is −9.87 eV, and the next band begins 3.10 eV above that.", "The rest of the states lies in shells that aren't named, such as most elements' outer s, or in no orbital, as between the atoms. At the conduction-band bottom it is so large that the named shells are a poor description. Most metals' empty p shells aren't projected on, so their neighbours' counts and shares take in part of that weight.", "The remaining notes are on the crystal's structure and ground state.", "In r²SCAN+rVV10, a gap as narrow as this crystal's is often half the real one, or less."]}, "run_times": {"this_property": ["Our DFT code, r²SCAN+rVV10 single point with density of states (12 atoms, 6×6×6 k-mesh, 10×10×10 k-mesh for the density of states): 14 s on 16 vCPUs (AMD EPYC)."]}}